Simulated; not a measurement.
{"formula": "Na3PSe4", "space_group": "I-43m", "property": "surface energy and band edges", "of": {"face": "(3 1 0)", "terminations": ["Se, with NaP at 0.81 Å beneath it as cut", "Se, with 2 Na at 0.47 Å beneath it as cut"]}, "method": {"name": "r²SCAN on a slab", "program": "dft"}, "notes": ["The cut isn't flat, but goes round some atoms.", "The cut breaks 21.3 Na–Se (2.98 to 3.59 Å) and 1.2 P–Se (2.22 Å) bonds per nm², for the two new faces together.", "The slab's two sides differ, so its energy and stress are their means, and any pair of numbers is in the order of the terminations.", "The slab is bare and stoichiometric. A learned potential (PET-OMat) chose its cut and starting positions, from which r²SCAN relaxed it, with its middle held.", "The remaining notes are on the crystal's structure and ground state.", "The gap in r²SCAN is typically 20 to 30% too narrow, by our tests."], "caution": "Some of these results are doubtful; see the notes after them.", "structure": {"cell": {"a": 7.306}, "sites": [["Na", "6b", 0, 0.5, 0.5], ["P", "2a", 0, 0, 0], ["Se", "8c", 0.1758, 0.1758, 0.1758]], "relaxed_in": "r²SCAN", "starting_structure": "a calculated one from the Materials Project", "slab": {"atoms": 64, "thickness_A": 18.5, "surface_cell": {"a": 7.31, "b": 12.12, "gamma": 107.5}}}, "values": {"mean_surface_energy_J_per_m2": null, "ionisation_energy_eV": null, "electron_affinity_eV": null}, "ground_state": {"method": "r²SCAN", "program": "dft", "energy_above_hull_meV_per_atom": 0, "magnetic_order": "none"}, "notes_on_the_results": {"notes": ["More than 3.5 Å below the face, neighbouring atoms move 0.6 Å against each other as the slab relaxes, so it may no longer be a piece of this crystal. So its figures are unreliable, and none is given as a value."], "on_the_method": {"known_error": "None applies, since it gives no value."}}, "run_times": {"this_property": ["The learned potential PET-OMat, first guess at the structure, which DFT may not use (8 atoms): 18 s on 4 vCPUs (AMD EPYC).", "The learned potential PET-OMat, screening and relaxations of candidate slabs, 3 runs (at most 128 atoms): from 62 s (1 face) to 5.5 min (8 faces) on 16 vCPUs (AMD EPYC), summing to 9.1 min.", "r²SCAN relaxation in a fixed cell, 9 runs (cell with vacuum): from 13 s (24 atoms, 9 k-points, 4 steps) to 4.8 min (128 atoms, 4 k-points, 12 steps) on 16 vCPUs (AMD EPYC), summing to 15 min.", "r²SCAN single point, 9 runs: from 10 s (8 atoms, 63 k-points) to 2.3 min (8 atoms, 1,160 k-points) on 4 vCPUs (AMD EPYC), summing to 6.1 min.", "r²SCAN single point, 10 runs (cell with vacuum): from 22 s (48 atoms, 6 k-points) to 3.6 min (64 atoms, 40 k-points) on 16 vCPUs (AMD EPYC), summing to 19 min.", "r²SCAN single point with band energies, 3 runs (cell with vacuum): from 23 s (40 atoms, 9 k-points, bands at 10 k-points) to 5.4 min (128 atoms, 8 k-points, bands at 10 k-points) on 16 vCPUs (AMD EPYC), summing to 7.7 min.", "r²SCAN single point with band energies, 2 runs (8 atoms, bands at 1 k-point): 5 s (4×4×4 k-mesh) and 6 s (32 k-points) on 4 vCPUs (AMD EPYC).", "HSE06 single point (8 atoms, 4×4×4 k-mesh): 15 s on 16 vCPUs (AMD EPYC).", "HSE06 single point, 2 runs (4 k-points, cell with vacuum): 29 s (24 atoms) and 94 s (48 atoms) on 16 vCPUs.", "Together these used 15 vCPU-hours.", "These runs were for 5 cuts of its faces together."]}}